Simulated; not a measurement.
{"formula": "PbYbF6", "space_group": "C2/m", "property": "refractive index and optical absorption", "method": {"name": "r²SCAN by independent particles, moved to HSE06's gap, without excitons, local fields, phonons or spin–orbit coupling", "program": "dft", "known_error": "We have no test on compounds of ytterbium, and in our tests on 54 other crystals with direct gaps over 1.2 eV, it missed the refractive index measured below the gap by 3% on average."}, "notes": ["Spin–orbit coupling, which is left out, splits a partly filled f shell, and may change the gap and this spectrum markedly.", "The onsets share the error of HSE06's gap. We have no test on such magnets, and in our tests on 44 magnetic insulators of 3d metals HSE06 missed the measured gap by 0.7 eV on average.", "Coordinates of k are in the reciprocal axes of the conventional cell.", "The remaining notes are on the crystal's structure and ground state.", "r²SCAN binds trivalent Yb too weakly, by about 0.6 eV for each Yb atom beyond its usual error, and divalent YbCl₂ by 0.4, in our tests against measurement. It also puts Yb's filled 4f levels too high, which narrows the gap of a compound of divalent Yb or closes it.", "Beside the open 4f shell of trivalent Ce, Eu or Yb, the gap in r²SCAN usually opens at the 4f levels, and was 4 to 8 times too narrow in our tests on five oxides.", "With spin–orbit coupling a gap in r²SCAN is usually too narrow, so it needn't be nearer the real one than the gap without.", "r²SCAN can choose the wrong magnetic order, or give one to a crystal that really has none."], "caution": "Some of these results are doubtful; see the notes after them.", "values": {"refractive_index_at_long_wavelengths": 1.55, "electronic_permittivity": 2.4, "refractive_index_at_589_nm": 1.64, "refractive_index_at_589_nm_by_polarisation": {"at 22° from a": 1.62, "at 42° from c": 1.63, "along b": 1.66}, "birefringence_at_long_wavelengths": 0.014, "birefringence_at_589_nm": 0.041, "abbe_number": null, "onset_of_direct_absorption_at_1_per_μm_eV": 2.41, "onset_above_band_gap_eV": 0.04, "onset_of_direct_absorption_at_10_per_μm_eV": 2.44, "direct_absorption_at_589_nm_per_μm": 0, "efficiency_of_an_ideal_solar_cell_0.5_μm_thick_by_direct_absorption_percent": 12.1}, "structure": {"cell": {"a": 10.18, "b": 6.125, "c": 10.651, "beta": 109.58}, "sites": [["Pb", "2a", 0, 0, 0], ["Pb", "2d", 0, 0.5, 0.5], ["Yb", "4i", 0.2449, 0, 0.7543], ["F", "4i", 0.1691, 0, 0.9323], ["F", "4i", 0.3125, 0, 0.5935], ["F", "8j", 0.0989, 0.247, 0.132], ["F", "8j", 0.1037, 0.2473, 0.683]], "relaxed_in": "r²SCAN", "starting_structure": "a calculated one from the Open Quantum Materials Database"}, "ground_state": {"method": "r²SCAN", "program": "dft", "energy_above_hull_meV_per_atom": 128, "magnetic_order": "ferromagnetic", "kind_of_order_is_decided_in_this_method": false}, "notes_on_the_results": {"notes": ["The shift to HSE06's gap, of 1.46 eV, is probably set by d or f levels. It would then be false for the other transitions, and this spectrum far from the real one.", "Every transition is moved up by 1.46 eV, which makes the least direct gap 2.41 eV, as in HSE06. The band gap in HSE06 is 2.37 eV, and without a phonon or the flip of a spin nothing is absorbed between the two.", "The transition across r²SCAN's least direct gap, at a point near k = (0.15, 0.52, 0.13), is weak: its Kane energy 2|p|²/m is 0.03 eV, as a mean over polarisations. That is summed over the 2 transitions within about 0.03 eV of the lowest. No transition at that point up to 3.0 eV higher has a mean Kane energy of 1 eV. But absorption is strong just above that gap, so the transition across the least direct gap doesn't describe the edge.", "Up to 9 eV, the mean ε₂, smoothed by 0.1 eV, has 8 peaks, of which the lowest in energy and the most prominent are 0.65 at 2.5 eV, 1.2 at 3.3 eV, 0.95 at 4.3 eV and 3.8 at 8.9 eV.", "The mean index doesn't rise from 656 nm to 486, where it is 1.60 and 1.48, so it has no Abbe number.", "The mean indices, the absorption, its onsets and the efficiency are from n and k averaged over the three principal polarisations, whose permittivities are the eigenvalues of the complex tensor. The electronic permittivity is the mean of those eigenvalues in the static limit, and so needn't be the mean index squared.", "Sunlight (AM1.5G) offers 7.9 mA/cm² above the band gap of 2.37 eV, of which a film 500 nm thick on a mirror, with no reflection at its front, absorbs 6.4. With only the radiative loss of a perfect absorber with that gap, a film's efficiency would be 12.1%. That is as uncertain as the absorption near the edge.", "The shift exceeds the gap that it corrects, so the strength of the absorption near the edge is uncertain. Where that absorption is strong, the index is uncertain too, even at long wavelengths. A first run for the spectrum, which isn't listed, settled in another electronic state. It was repeated from the ground state's saved density, and its time includes finding that density again. That density is from an SCF without the optical output, with a smearing of 0.05 eV, starting moments of up to 0.95 μB (the ground state's reach 0.95) and the setting mixing: {negative_modes: turned}, algorithm: direct_min, after 3 other starts had missed the state. The listed iterations are the optical run's alone. The same happened to the run for the transitions at the least direct gap. In a magnet one shift for all transitions is crude, and those within an ion's own shell, which colour many such crystals, are missing. With Pb, spin–orbit coupling could lower the edge by anything from almost nothing to about 1.2 eV, and no value from this spectrum is corrected for that. If p, d or f levels of Pb form a band edge, spin–orbit coupling mixes them, which can brighten a weak or forbidden transition, though not one that parity forbids. r²SCAN misplaces the f levels of Yb, so the transitions from or to them are unreliable.", "The remaining notes are on the crystal's structure and ground state.", "The crystal's relaxation began in space group Fm-3m with 8 atoms in the primitive cell, and didn't keep that symmetry.", "The magnetic order is undecided, since the lowest states are too close to rank with confidence.", "The gap depends on the order: in r²SCAN and on the same k-points, another state, with opposed spins and no net moment, has a gap that is 0.13 eV wider."]}, "run_times": {"this_property": ["HSE06 single point with band energies (16 atoms, 24 k-points, bands at 4 k-points, spin-polarised): 23 min on 16 vCPUs (Intel Xeon).", "r²SCAN single point with independent-particle optics, 2 runs (16 atoms, 135 k-points, spin-polarised): 22 min (1 k-point for the optics, 33 empty bands) and 29 min (71 empty bands, k·p interpolation between the k-points) on 16 vCPUs (Intel Xeon).", "Together these used 20 vCPU-hours."]}}